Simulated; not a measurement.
{"formula": "YbAl3(BO3)4", "space_group": "R32", "property": "magnetic ground state among collinear orders", "method": {"name": "r²SCAN", "program": "dft", "known_error": "On compounds of Ce, Yb and the actinides in our tests, it told rightly whether a magnet has a net moment or is an antiferromagnet in 29 of 41, and gave moments to 30 of 43 that have no magnetic order."}, "notes": ["The moments are spins alone, and a site's is that within a sphere whose radius is about 0.4 of its atom's shortest bond.", "The values with spin–orbit coupling rest on a further run, with no atom moved and the spins started along c. All the others leave it out.", "r²SCAN binds trivalent Yb too weakly, by about 0.6 eV for each Yb atom beyond its usual error, and divalent YbCl₂ by 0.4, in our tests against measurement. It also puts Yb's filled 4f levels too high, which narrows the gap of a compound of divalent Yb or closes it.", "Beside the open 4f shell of trivalent Ce, Eu or Yb, the gap in r²SCAN usually opens at the 4f levels, and was 4 to 8 times too narrow in our tests on five oxides."], "caution": "Some of these results are doubtful; see the notes after them.", "structure": {"cell": {"a": 9.268, "c": 7.198}, "sites": [["Yb", "3a", 0, 0, 0], ["Al", "9d", 0.4443, 0, 0], ["B", "3b", 0, 0, 0.5], ["B", "9e", 0.5565, 0, 0.5], ["O", "9e", 0.1488, 0, 0.5], ["O", "9e", 0.4083, 0, 0.5], ["O", "18f", 0.033, 0.8168, 0.1866]], "relaxed_in": "r²SCAN", "starting_structure": "a measured one from the Crystallography Open Database"}, "values": {"magnetic_order": "ferromagnetic", "kind_of_order_is_decided_in_this_method": false, "net_moment_μB_per_formula_unit": 1.0, "magnetisation_T": 0.065, "site_moments_μB": {"Yb": 0.94}, "with_spin_orbit": {"sizes_of_spin_moments_μB": {"Yb": 0.86}, "net_spin_moment_μB_per_formula_unit": 0.91}, "without_it_on_the_same_k_points": {"sizes_of_spin_moments_μB": {"Yb": 0.94}, "net_spin_moment_μB_per_formula_unit": 1.0}, "list_of_orders_from_another_structure_or_filling": [{"order": "spins opposed in 2/3 of the Yb–Yb pairs at 5.87 Å", "energy_meV_per_magnetic_atom": -241}, {"order": "spins opposed in 1/3 of the Yb–Yb pairs at 5.87 Å", "energy_meV_per_magnetic_atom": -240}, {"order": "parallel spins", "energy_meV_per_magnetic_atom": 0}, {"order": "spins opposed in half of the Yb–Yb pairs at 5.87 Å", "energy_meV_per_magnetic_atom": 8.8}, {"order": "spins opposed in all of the Yb–Yb pairs at 5.87 Å", "energy_meV_per_magnetic_atom": 19.4}]}, "ground_state": {"method": "r²SCAN", "program": "dft", "energy_above_hull_meV_per_atom": 0}, "notes_on_the_results": {"notes": ["By their coarse meshes of k-points, the list's energies can be several meV off.", "The magnetic order is undecided, since the lowest states are too close to rank with confidence. One of them has opposed spins and no net moment, and the values are for another. The pairs that O bridges at over 140° are Yb–O–Yb at 5.86 Å (148°).", "This is the lowest state found from eight collinear starts. The list's distances and energies, per Yb, are from rougher runs with fewer k-points, on the structure to which parallel spins first relaxed. With the two compared states relaxed and with the full k-points, the best other state lies 0.2 meV per Yb higher. The list leaves out the state without moments, which lies at +388. In the list, the states at 0, +8.8 and +19.4 are metals.", "Parallel spins gain 252 meV per Yb on leaving the crystal's symmetry, under which the electrons share a degenerate level's orbitals equally. That comes from filling some of those orbitals rather than others, together with the distortion, and mostly from the filling if the atoms hardly move.", "Spin–orbit coupling, which the search of orders leaves out, splits an f shell's levels by itself, so the real crystal may gain nothing by distorting.", "A distortion to a lower symmetry strains the crystal by up to 0.5% and shifts atoms by up to 0.05 Å, which is averaged out in the structure that is given. Before that averaging, Yb has 6 O (2 at 2.29, 2 at 2.30 and 2 at 2.32 Å).", "The list is from before parallel spins gained 252 meV per Yb, so its differences hold much of that gain, and aren't couplings of the spins."]}}